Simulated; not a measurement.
{"defect": "C in place of Si", "place": "2.3 Å into the amorphous SiO₂ from interface 2, the C face, (000-1), of 4H-SiC under SiO₂", "stack": "SiO₂ on the polar faces of 4H-SiC", "series": ["C on the Si site of amorphous SiO₂ in a stack of SiO₂ on the polar faces of 4H-SiC, by its depth at interface 2, the C face, (000-1), of 4H-SiC under SiO₂"], "model": "The clean cell has 282 atoms and is 11.1 × 11.1 Å in the plane. It repeats 15 Å of 4H-SiC and 11 Å of amorphous SiO₂, with no vacuum. In the plane the 4H-SiC has r²SCAN's lattice constant (a = 3.078 Å). The film is one small, fully bonded network of about 2.2 g/cm³, which stands in for the glass. Interface 1 has 11 Si–O bonds to the film, with one C adatom on three Si. Interface 2 has eight C–Si and three C–O bonds to the film. The cell is one of 48 networks that were annealed by switching bonds under a model of springs, with eight H atoms on chosen sorts of site. The learned potential PET-MAD relaxed the lowest, and r²SCAN chose among eight for a low energy, a clean gap, a small field in the channel and a usual density. The cell was aged until 47 anneals and pushes with PET-MAD proposed nothing that r²SCAN put 0.01 eV lower. r²SCAN then relaxed its atoms and its period. A real interface has many local structures, and this is only one.", "method": "Plane-wave PAW DFT in our DFT code, with waves that fade out about a cutoff of 510 eV and end at 561, the one k-point (¼, ¼, ¼) and 0.01 eV of Gaussian smearing. The meta-GGA r²SCAN and the screened hybrid HSE06 each relaxed all the atoms, at a fixed lattice. The learned potential PET-MAD, which knows no charge, relaxed 48 starts near this site and proposed 16 forms. Rough neutral single points, and then the relaxed states' orbitals, suggested which charges could be stable with the Fermi level between about -1.6 and 4.7 eV on HSE06's scale below. No charge past ±4 was tried, nor past ±2 in a cell that differs from the clean one only by an O atom or an added H. r²SCAN relaxed the likeliest forms, and some that were built by rule, with the charge +4, +3, +2, +1, 0, −1 or −2. In each charge that it held, it also relaxed any new form among the lowest two that another learned potential found from those forms and 32 or more distortions. That search had two rounds, whose starts and forms are counted together, repeats included. The second had more and other distortions, and handed up to twice as many forms to r²SCAN. HSE06 relaxed the lowest of them and further starts, with the charge +2, +1, 0, −1 or −2. Each charge's lowest state was then solved again, in every functional, with a free spin and a search for lower electronic states. A charge counts only if it stays at the defect. Its periodic images are removed by this study's own solution of Komsa and Pasquarello's model, with a Gaussian charge and a fitted dipole between layers of calculated permittivity, lined up at the far atoms. As a check, HSE06 relaxed each state again in a cell of twice the area, without that search. A layer's band edges are calculated apart, in the same functional on a k-mesh, and lined up by the potential at its inner atoms. They are the bulk material's, and lack a thin layer's confinement, though a monolayer's are those of the lone sheet. A crystal's have r²SCAN's shift from spin–orbit coupling, which nothing else has, and a glass's lie in the tails of its bands. No energy has vibrations or temperature.", "known_errors": "Against 10 measured levels of dangling bonds at Si and SiC under SiO₂, HSE06 was 0.58 eV off on average (28% of the gap). That failed our check, as it did no better between like cases than predicting no change. On Si its +1/0 levels were on average 0.31 eV too low (28%), and its 0/−1 levels 0.13 eV too high (12%). On SiC those of a C adatom over a second-layer C, which may not be the measured centre, were 2.01 eV too high (62%). On the hollow site, which was tried afterwards, its +1/0 level was 0.43 eV too low (13%), and its 0/−1 level 0.92 eV too high (28%). Against 46 measured levels of main-group defects in bulk crystals, placed in the middle of such stacks' channels, HSE06 gave a value for 43, and was 0.13 eV off on average (7% of the gap). That missed our marks, but beat predicting no change between like cases. Against 24 measured levels of transition metals placed likewise, HSE06 was 0.18 eV off on average (13% of the gap). That passed our check. Against 9 measured levels in insulators, which are less surely assigned, HSE06 gave a value for 7, and was 0.54 eV off on average (8% of the insulator's calculated gap), mostly too low. That missed our marks, but beat predicting no change between like cases. Against 36 measured valence offsets at insulators, HSE06 was 0.73 eV off on average (36% of their size), mostly too low. That missed our marks, but beat predicting no change between like cases. HSE06's isotropic hyperfine couplings were a median of 22% from 9 measured ones. That missed our marks, but beat predicting no change between like cases. This stack's HSE06 barrier for holes from 4H-SiC into amorphous SiO₂, at its (0001) face, is 0.64 eV (23%) under the median of 4 laboratories' measurements, which span 1.1 eV. This stack's HSE06 barrier for electrons from the valence edge of 4H-SiC into amorphous SiO₂, at its (0001) face, is 0.72 eV (12%) under one laboratory's measurement. A 4×4 k-mesh moved r²SCAN's formation energies of seven defects by up to 0.03 eV (about 1%) in a stack on Si that is 12 Å wide, and a Si vacancy's by 0.18 eV (about 5%) in one of 11 Å. The search for forms had one round unless the method says two, and it can miss a lower one, above all in a glass. After one round, a harder search put some charge over 0.1 eV lower in r²SCAN in 18 of 70 random defects, by 0.55 eV on average (19% of those formation energies) and up to 1.3. After two, a third round did so in 8 of 50 others, by 0.47 eV on average (23% of those formation energies) and up to 1.0. A state with fewer than two unpaired electrons had our DFT code's light search for lower electronic states, and its standard one lowered none of 180 such states. In 139 defects, VASP's r²SCAN levels on the same structures differed by 0.02 eV on average (0.8% of the first layer's HSE06 gap).", "notes": ["In HSE06 these atoms have left their sites in the clean stack, by up to 1.7 Å: in charge 0, Si197; in charge −1 and −2, C283 and O252. The energies and levels of such a charge include that rearrangement.", "In HSE06's charge −1 and −2 one of the interface's own C–O bonds has broken (C6–O258), which takes up to two electrons. A level that breaks it may be the stack's own, and not the defect's.", "A cell of twice the area moves HSE06's energy of charge −1 by +0.30 eV and −2 by +0.30 eV, so the values aren't converged to better than that.", "The defect may have further levels in its own layer's wider gap, since a charge whose orbital lies in the bands of 4H-SiC can't be kept on it here.", "At a level outside the gap of 4H-SiC, one of the two charges would in time give its carrier to those bands. It stays at the defect here, since this thin cell's gap is wider or its own atoms hold it."], "conventions": "Edges, levels and orbitals count from each functional's own valence edge of 4H-SiC, where that layer comes nearest to the defect. A formation energy has the Fermi level there, and exchanges atoms with graphite and Si. A solid element has its r²SCAN structure, a dense k-mesh, and no spin unless it's Cr, Mn, Fe, Co or Ni. Atoms keep their numbers in the clean stack. The near atoms' places count from the defect's centre, with z across the layers. Each is at its periodic image nearest that, so a bond may cross the cell's edge. An IAO charge is an atom's charge in our DFT code's intrinsic atomic orbitals. A distortion includes any shift of whole layers against each other, which so small a cell can exaggerate.", "the_site_in_the_clean_stack_in_HSE06": {"atoms": [{"atom": "Si210", "bonds_angstrom": ["O 1.601", "O 1.606", "O 1.629", "O 1.634"], "bond_angles_degrees": [100.7, 105.5, 107.5, 110.2, 115.1, 116.8], "iao_charge": 1.84}]}, "band_edges_eV": {"HSE06": {"4H-SiC": {"valence": 0.0, "conduction": 3.13}, "amorphous SiO₂": {"valence": -2.26, "conduction": 5.21}}, "HISS": {"4H-SiC": {"valence": 0.0, "conduction": 3.67}, "amorphous SiO₂": {"valence": -2.59, "conduction": 5.95}}, "TASK": {"4H-SiC": {"valence": 0.0, "conduction": 2.96}, "amorphous SiO₂": {"valence": -2.03, "conduction": 6.47}}, "r²SCAN": {"4H-SiC": {"valence": 0.0, "conduction": 2.6}, "amorphous SiO₂": {"valence": -1.84, "conduction": 4.53}}, "G₀W₀ from HSE06, in the bulk crystal, on HSE06's scale, with no like correction to the defect's levels": {"known_error": "G₀W₀'s edges aren't shown to be better than the hybrids'. It has no vertex terms or vibrations, its gap of Si is 1.41 eV, or 26% over the 1.12 measured at room temperature, and a start from r²SCAN made seven crystals' gaps 6 to 15% narrower.", "4H-SiC": {"valence": -0.68, "conduction": 3.01}}}, "lowest held charges as the Fermi level rises through the gap of 4H-SiC": {"HSE06": ["0", "−2"], "HISS": ["+1", "0", "−2"], "TASK": ["+1", "0", "−1", "−2"], "r²SCAN": ["0", "−2"]}, "charge_transition_levels": [{"charges": "+1/0", "eV": {"HSE06": -0.11, "HISS": 0.05, "TASK": 0.17, "r²SCAN": -0.4}, "against 4H-SiC": {"under the valence edge": ["HSE06", "r²SCAN"], "in the gap": ["HISS", "TASK"]}, "in_HSE06": {"both_charges_can_be_the_lowest": true, "mass_weighted_distortion_angstrom_root_u": 12.8, "note": "The two charges differ in their bonds, so the distortion and any relaxation energy include that rebonding, which may have a barrier.", "from the edges of 4H-SiC, eV": {"over_valence": -0.11, "under_conduction": 3.25}, "from the edges of amorphous SiO₂, eV": {"over_valence": 2.15, "under_conduction": 5.32}, "at the fixed atoms of charge +1": {"vertical_level_eV": 1.85, "relaxation_energy_eV": 1.96}, "eV in a cell of twice the area": -0.16}}, {"charges": "0/−1", "eV": {"HSE06": 2.96, "HISS": 3.3, "TASK": 1.5, "r²SCAN": 2.25}, "against 4H-SiC": {"in the gap": ["HSE06", "HISS", "TASK", "r²SCAN"]}, "in_HSE06": {"both_charges_can_be_the_lowest": false, "mass_weighted_distortion_angstrom_root_u": 22.0, "note": "The two charges differ in their bonds, so the distortion and any relaxation energy include that rebonding, which may have a barrier.", "from the edges of 4H-SiC, eV": {"over_valence": 2.96, "under_conduction": 0.18}, "from the edges of amorphous SiO₂, eV": {"over_valence": 5.22, "under_conduction": 2.25}, "eV in a cell of twice the area": 3.29}}, {"charges": "0/−2", "eV": {"HSE06": 2.72, "HISS": 3.12, "TASK": 1.83, "r²SCAN": 2.19}, "against 4H-SiC": {"in the gap": ["HSE06", "HISS", "TASK", "r²SCAN"]}, "in_HSE06": {"both_charges_can_be_the_lowest": true, "mass_weighted_distortion_angstrom_root_u": 21.6, "note": "The two charges differ in their bonds, so the distortion and any relaxation energy include that rebonding, which may have a barrier.", "from the edges of 4H-SiC, eV": {"over_valence": 2.72, "under_conduction": 0.41}, "from the edges of amorphous SiO₂, eV": {"over_valence": 4.99, "under_conduction": 2.49}, "eV in a cell of twice the area": 2.89}}, {"charges": "−1/−2", "eV": {"HSE06": 2.49, "HISS": 2.94, "TASK": 2.16, "r²SCAN": 2.12}, "against 4H-SiC": {"in the gap": ["HSE06", "HISS", "TASK", "r²SCAN"]}, "in_HSE06": {"both_charges_can_be_the_lowest": false, "mass_weighted_distortion_angstrom_root_u": 2.3, "from the edges of 4H-SiC, eV": {"over_valence": 2.49, "under_conduction": 0.65}, "from the edges of amorphous SiO₂, eV": {"over_valence": 4.75, "under_conduction": 2.72}, "at the fixed atoms of charge −1": {"vertical_level_eV": 2.95}, "at the fixed atoms of charge −2": {"vertical_level_eV": 1.77, "relaxation_energy_eV": 0.72}, "eV in a cell of twice the area": 2.49}}], "U = E(q+1) + E(q−1) − 2E(q), in eV, by q": {"0": {"HSE06": 3.07, "HISS": 3.25, "TASK": 1.33, "r²SCAN": 2.65}, "−1": {"HSE06": -0.47, "HISS": -0.36, "TASK": 0.66, "r²SCAN": -0.12}}, "charge_states": [{"charge": "+1", "formation_energy_eV": {"HSE06": 7.41, "HISS": 7.6, "r²SCAN": 8.0}, "in_HSE06": {"net_spin_moment_mu_B": 1, "atoms": [{"atom": "C283", "bonds_angstrom": {"O233": 1.268, "O263": 1.271, "O252": 1.279}, "bond_angles_degrees": [116.9, 120.6, 122.4], "iao_charge": 0.83}, {"atom": "O240", "bonds_angstrom": {"Si192": 1.657}, "iao_charge": -0.51, "iao_charge_in_the_clean_stack": -0.91}], "new_bonds_angstrom": {"O233–C283": 1.27, "O252–C283": 1.28, "O263–C283": 1.27}, "largest_move_of_a_host_atom_angstrom": {"within 5 Å": 0.48, "beyond": 0.38}, "hirshfeld_spins": {"O240": 0.87}, "hyperfine_couplings_MHz": [{"atom": "O240", "isotope": "O-17", "isotropic": -39.4, "principal_values": [-317.0, 98.7, 100.1]}, {"atom": "Si192", "isotope": "Si-29", "isotropic": 38.1, "principal_values": [36.6, 37.8, 39.8]}, {"atom": "O227", "isotope": "O-17", "isotropic": -16.9, "principal_values": [-27.3, -11.8, -11.5]}, {"atom": "O265", "isotope": "O-17", "isotropic": -4.0, "principal_values": [-11.6, -0.5, -0.1]}], "localised_orbitals": [{"eV": 0.84, "spin": "down", "filling": 0.0, "share_on_the_near_atoms": 0.88, "largest_shares": {"O240": 0.84}}, {"eV": 3.83, "spin": "up", "filling": 0.0, "share_on_the_near_atoms": 0.48, "largest_shares": {"C283": 0.21, "O233": 0.06, "O252": 0.06, "O263": 0.05}}, {"eV": 3.83, "spin": "down", "filling": 0.0, "share_on_the_near_atoms": 0.46, "largest_shares": {"C283": 0.2, "O233": 0.06, "O252": 0.06, "O263": 0.05}}], "included_correction_for_periodic_images_eV": 0.14, "near_atoms_angstrom": {"C283": [-0.28, -0.05, -0.3], "O233": [0.63, -0.5, 0.45], "O263": [-0.81, 1.06, 0.03], "O252": [-0.69, -0.69, -1.34], "H186": [-0.9, -0.85, 1.98], "Si204": [1.89, -1.51, 1.07], "O240": [1.98, 0.62, -1.69], "Si213": [-1.76, 1.97, 1.08], "O258": [1.67, 1.97, 1.6], "O262": [1.27, -2.91, 0.51], "Si197": [-1.1, -0.46, -3.0], "O237": [-2.96, -1.15, 0.62], "C12": [-0.83, -0.84, 3.07], "O282": [3.2, -0.72, 0.54], "O228": [-1.4, -3.09, 0.55], "O272": [-0.64, 1.05, -3.23], "O266": [-3.23, 1.42, 0.69], "Si192": [3.31, 1.0, -2.6]}}, "change of HSE06's formation energy in a cell of twice the area, eV": 0.0, "higher_forms_without_the_electronic_search": {"r²SCAN": [{"eV_higher": 0.2, "net_spin_moment_mu_B": 1, "new_bonds_angstrom": {"O233–C283": 1.28, "O240–C283": 1.29, "O263–C283": 1.28}}, {"eV_higher": 0.24, "net_spin_moment_mu_B": 1, "new_bonds_angstrom": {"O233–C283": 1.28, "O240–C283": 1.29, "O263–C283": 1.28}}]}}, {"charge": "0", "formation_energy_eV": {"HSE06": 7.3, "HISS": 7.66, "r²SCAN": 7.6}, "in_HSE06": {"net_spin_moment_mu_B": 0, "atoms": [{"atom": "C283", "bonds_angstrom": {"O252": 1.262, "O263": 1.264, "O233": 1.264}, "bond_angles_degrees": [117.6, 120.7, 121.6], "iao_charge": 0.81}, {"atom": "Si197", "bonds_angstrom": {"O272": 1.565, "O254": 1.591, "O240": 1.631, "O252": 1.713}, "bond_angles_degrees": [95.8, 102.1, 108.2, 113.5, 115.6, 118.4], "iao_charge": 1.83, "iao_charge_in_the_clean_stack": 1.84}, {"atom": "O239", "bonds_angstrom": {"Si217": 1.58, "Si199": 1.787}, "bond_angles_degrees": [138.2], "iao_charge": -0.95, "iao_charge_in_the_clean_stack": -0.92}], "new_bonds_angstrom": {"Si197–O240": 1.63, "Si199–O239": 1.79, "O233–C283": 1.26, "O252–C283": 1.26, "O263–C283": 1.26}, "broken_bonds_angstrom": {"Si197–O239": 3.14}, "largest_move_of_a_host_atom_angstrom": {"within 5 Å": 1.68, "beyond": 0.54}, "included_correction_for_periodic_images_eV": -0.11, "near_atoms_angstrom": {"C283": [0.0, 0.0, 0.0], "O252": [-0.2, -0.67, -1.05], "O263": [-0.67, 1.05, 0.24], "O233": [0.86, -0.35, 0.85], "H186": [-0.92, -0.86, 2.02], "Si197": [0.35, -0.11, -2.58], "O240": [1.84, 0.3, -2.07], "Si204": [2.03, -1.56, 1.16], "Si213": [-1.69, 2.0, 1.15], "O258": [1.68, 2.01, 1.63], "O262": [1.28, -2.86, 0.53], "O237": [-2.93, -1.14, 0.63], "O272": [-0.53, 1.11, -3.0], "C12": [-0.81, -0.84, 3.09], "O228": [-1.37, -3.05, 0.56], "O282": [3.34, -0.81, 0.6], "O266": [-3.14, 1.44, 0.71], "O254": [0.19, -1.42, -3.48], "O239": [-2.33, 0.06, -4.22], "Si199": [-1.37, 1.55, -4.41], "Si217": [-3.53, -0.67, -4.93]}}, "change of HSE06's formation energy in a cell of twice the area, eV": -0.04, "higher_forms_without_the_electronic_search": {"HSE06": [{"eV_higher": 0.2, "net_spin_moment_mu_B": 0, "new_bonds_angstrom": {"O233–C283": 1.38, "O240–C283": 1.43, "O252–C283": 1.4, "O263–C283": 1.38}}], "r²SCAN": [{"eV_higher": 0.11, "net_spin_moment_mu_B": 0, "new_bonds_angstrom": {"O233–C283": 1.38, "O240–C283": 1.44, "O252–C283": 1.41, "O263–C283": 1.38}}, {"eV_higher": 2.0, "net_spin_moment_mu_B": 0, "new_bonds_angstrom": {"O233–C283": 1.42, "O240–C283": 1.38, "O258–C283": 1.42, "O263–C283": 1.38}, "broken_bonds_angstrom": {"C6–O258": 2.85}}]}}, {"charge": "−1", "formation_energy_eV": {"HSE06": 10.26, "HISS": 10.96, "r²SCAN": 9.85}, "in_HSE06": {"net_spin_moment_mu_B": 1, "atoms": [{"atom": "C283", "bonds_angstrom": {"O263": 1.375, "O240": 1.38, "O233": 1.39, "O258": 1.411}, "bond_angles_degrees": [104.4, 107.3, 110.0, 111.3, 111.5, 112.1], "iao_charge": 0.81}, {"atom": "C6", "bonds_angstrom": {"Si24": 1.817, "Si29": 1.823, "Si22": 1.825}, "bond_angles_degrees": [115.6, 116.4, 117.5], "iao_charge": -0.84, "iao_charge_in_the_clean_stack": -0.57}, {"atom": "O258", "bonds_angstrom": {"C283": 1.411, "Si201": 1.66}, "bond_angles_degrees": [135.1], "iao_charge": -0.67, "iao_charge_in_the_clean_stack": -0.66}], "new_bonds_angstrom": {"O233–C283": 1.39, "O240–C283": 1.38, "O258–C283": 1.41, "O263–C283": 1.37}, "broken_bonds_angstrom": {"C6–O258": 2.81}, "largest_move_of_a_host_atom_angstrom": {"within 5 Å": 1.67, "beyond": 1.56}, "hirshfeld_spins": {"C6": 0.58}, "hyperfine_couplings_MHz": [{"atom": "C6", "isotope": "C-13", "isotropic": 103.8, "principal_values": [36.6, 36.6, 238.1]}, {"atom": "Si24", "isotope": "Si-29", "isotropic": 34.4, "principal_values": [33.1, 33.9, 36.1]}, {"atom": "Si22", "isotope": "Si-29", "isotropic": 33.4, "principal_values": [32.5, 32.7, 35.1]}, {"atom": "Si29", "isotope": "Si-29", "isotropic": 32.4, "principal_values": [31.5, 32.0, 33.9]}], "localised_orbitals": [{"eV": 2.95, "spin": "down", "filling": 0.0, "share_on_the_near_atoms": 0.6, "largest_shares": {"C6": 0.51}}], "included_correction_for_periodic_images_eV": 0.07, "near_atoms_angstrom": {"O263": [-0.17, 1.31, 0.11], "C283": [1.2, 1.21, 0.16], "O233": [1.44, 0.12, 0.98], "H186": [-0.67, -0.82, 1.99], "O240": [1.76, 1.0, -1.09], "Si213": [-1.36, 2.02, 1.0], "Si204": [2.16, -1.34, 1.19], "O262": [1.28, -2.6, 0.57], "O237": [-2.65, -1.11, 0.86], "O258": [1.69, 2.4, 0.74], "O252": [-2.32, -1.08, -1.65], "O266": [-2.81, 1.41, 0.61], "C12": [-0.7, -0.86, 3.09], "O272": [-1.05, 0.91, -3.12], "Si197": [-1.66, -0.63, -2.95], "O228": [-1.32, -3.18, 0.54], "O282": [3.66, -0.97, 0.65], "Si29": [0.99, -0.4, 3.69], "C6": [1.44, 1.33, 3.32], "Si22": [0.16, 2.59, 3.64], "Si201": [3.19, 3.02, 1.08], "Si24": [3.17, 1.78, 3.67]}}, "change of HSE06's formation energy in a cell of twice the area, eV": 0.3, "higher_forms_without_the_electronic_search": {"HSE06": [{"eV_higher": 0.03, "net_spin_moment_mu_B": 1, "new_bonds_angstrom": {"Si197–O240": 1.64, "Si199–O239": 1.79, "O233–C283": 1.35, "O252–C283": 1.33, "O263–C283": 1.35}, "broken_bonds_angstrom": {"Si197–O239": 3.17}}], "r²SCAN": [{"eV_higher": 0.19, "net_spin_moment_mu_B": 1, "new_bonds_angstrom": {"Si197–O240": 1.64, "Si199–O239": 1.8, "O233–C283": 1.36, "O252–C283": 1.33, "O263–C283": 1.36}, "broken_bonds_angstrom": {"Si197–O239": 3.16}}, {"eV_higher": 0.48, "net_spin_moment_mu_B": 1, "new_bonds_angstrom": {"Si213–O252": 1.67, "O233–C283": 1.39, "O240–C283": 1.4, "O258–C283": 1.41, "O263–C283": 1.35}, "broken_bonds_angstrom": {"C5–Si213": 3.31, "C6–O258": 2.87}}]}}, {"charge": "−2", "formation_energy_eV": {"HSE06": 12.74, "HISS": 13.9, "r²SCAN": 11.98}, "in_HSE06": {"net_spin_moment_mu_B": 0, "atoms": [{"atom": "C283", "bonds_angstrom": {"O233": 1.375, "O263": 1.38, "O240": 1.4, "O258": 1.403}, "bond_angles_degrees": [104.1, 106.8, 108.2, 109.0, 111.7, 117.0], "iao_charge": 0.81}, {"atom": "C6", "bonds_angstrom": {"Si24": 1.761, "Si22": 1.773, "Si29": 1.775}, "bond_angles_degrees": [113.1, 113.5, 115.2], "iao_charge": -1.23, "iao_charge_in_the_clean_stack": -0.57}, {"atom": "O258", "bonds_angstrom": {"C283": 1.403, "Si201": 1.653}, "bond_angles_degrees": [137.4], "iao_charge": -0.66, "iao_charge_in_the_clean_stack": -0.66}], "new_bonds_angstrom": {"O233–C283": 1.37, "O240–C283": 1.4, "O258–C283": 1.4, "O263–C283": 1.38}, "broken_bonds_angstrom": {"C6–O258": 2.85}, "largest_move_of_a_host_atom_angstrom": {"within 5 Å": 1.69, "beyond": 0.68}, "localised_orbitals": [{"eV": 2.03, "spin": "both", "filling": 1.0, "share_on_the_near_atoms": 0.61, "largest_shares": {"C6": 0.53}}], "included_correction_for_periodic_images_eV": 0.44, "near_atoms_angstrom": {"O263": [-0.2, 1.32, 0.06], "O233": [1.41, 0.06, 0.79], "C283": [1.18, 1.2, 0.07], "H186": [-0.67, -0.8, 2.01], "O240": [1.69, 1.01, -1.22], "Si213": [-1.35, 2.01, 1.02], "Si204": [2.15, -1.33, 1.18], "O262": [1.3, -2.62, 0.58], "O258": [1.68, 2.4, 0.59], "O237": [-2.66, -1.11, 0.86], "O252": [-2.33, -1.1, -1.67], "O266": [-2.81, 1.42, 0.62], "C12": [-0.69, -0.85, 3.1], "O272": [-1.05, 0.91, -3.13], "Si197": [-1.66, -0.63, -2.95], "O228": [-1.32, -3.17, 0.55], "C6": [1.44, 1.34, 3.22], "Si29": [1.01, -0.32, 3.68], "O282": [3.68, -0.98, 0.68], "Si22": [0.21, 2.54, 3.63], "Si201": [3.15, 2.99, 1.09], "Si24": [3.09, 1.77, 3.67]}}, "change of HSE06's formation energy in a cell of twice the area, eV": 0.3, "higher_forms_without_the_electronic_search": {"r²SCAN": [{"eV_higher": 0.6, "net_spin_moment_mu_B": 0, "new_bonds_angstrom": {"Si29–O233": 1.77, "O240–C283": 1.31, "O258–C283": 1.28, "O263–C283": 1.28}, "broken_bonds_angstrom": {"C6–O258": 2.95, "Si29–C44": 2.61}}]}}], "to_add_to_HSE06's_formation_energies_eV": {"with C from 4H-SiC that is in equilibrium with the element Si": 0.55, "with Si from amorphous SiO₂ that is in equilibrium with the element O": -8.58}, "charges_tried_and_not_held": {"HSE06": {"+2": "a hole lay in the stack's own filled states, wholly or in part"}, "r²SCAN": {"+4": "a hole lay in the stack's own filled states, wholly or in part", "+3": "a hole lay in the stack's own filled states, wholly or in part", "+2": "a hole lay in the stack's own filled states, wholly or in part"}}, "agreement_of_the_functionals": {"formation_energies_of_one_sign": "4 of 4"}, "run_times": ["r²SCAN relaxation in our DFT code (282 atoms): 48 s on 16 vCPUs (AMD EPYC).", "search of the defect's forms with the learned potential PET-MAD, 2 runs (282 atoms): 288 to 550 s each on 16 vCPUs (Intel Xeon).", "r²SCAN single point with a search for lower states in our DFT code (282 atoms): 100 s on 16 vCPUs (AMD EPYC).", "r²SCAN rough single points on the proposed forms in our DFT code, 2 runs (282 atoms): 62 to 64 s each on 16 vCPUs (AMD EPYC).", "r²SCAN relaxation in our DFT code, 31 runs (282 atoms): 11 to 32 s each on one H100.", "relaxations with a learned potential, and not DFT, 8 runs (282 atoms): 9 to 19 s each on one shared H100.", "r²SCAN single point with a search for lower states in our DFT code, 5 runs (282 atoms): 11 to 21 s each on one H100.", "HSE06 relaxation in our DFT code (282 atoms): 221 s on 16 vCPUs (AMD EPYC).", "HSE06 single point with a search for lower states in our DFT code (282 atoms): 29 s on one H200.", "HSE06 relaxation in our DFT code, 11 runs (282 to 564 atoms): 16 to 95 s each on one H100.", "HSE06 single point with a search for lower states in our DFT code, 7 runs (282 atoms): 31 to 54 s each on one H100.", "HISS single point with a search for lower states in our DFT code, 4 runs (282 atoms): 53 to 77 s each on one H100.", "HISS single point with a search for lower states in our DFT code (282 atoms): 53 s on one H200.", "TASK single point with a search for lower states in our DFT code, 4 runs (282 atoms): 11 to 20 s each on one H100.", "TASK single point with a search for lower states in our DFT code (282 atoms): 84 s on 16 vCPUs (AMD EPYC).", "HSE06 relaxation in our DFT code (564 atoms): 32 s on one H200."]}